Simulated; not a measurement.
{"formula": "C14H12CdN4O5S2", "space_group": "C2/c", "property": "relaxed structure and formation energy", "method": {"name": "r²SCAN+rVV10", "program": "dft", "known_error": "On molecular and organic crystals with hydrogen in our tests, none with a Hubbard U, it put 14 formation energies 0.1 eV per atom below their measured enthalpies, and made volumes 5% too small, on average. Its competing phases and elements may have used any of our builds. Put on one zero, their energies agreed within 0.13 meV per atom in nine of ten, but about one magnetic run in fifty ended in another state."}, "notes": ["The hull is built from a list of measured and predicted phases of these elements, in the same method. Most of those were relaxed by a learned potential and then loosely by DFT, which in a few left the potential's cell as it was.", "The formation energy leaves out zero-point energy, which matters with so much hydrogen.", "An organic compound can lie far above the hull and still keep, since its bonds change only over high barriers.", "The groups are judged by their atoms' distances, and leave out bonds to metals.", "A label such as C1 counts that element's sites, in the structure's order.", "The formation energy is relative to hcp Cd, graphite, O₂ molecules, N₂ molecules, H₂ molecules and orthorhombic S₈.", "Our list of phases has no other structure of this formula, so none was compared.", "The gap in r²SCAN+rVV10 is typically 20 to 30% too narrow, by our tests."], "values": {"formation_energy_eV_per_atom": -0.298, "energy_above_hull_meV_per_atom": 228, "cohesive_energy_eV_per_atom": 4.95, "band_gap_eV": 2.5, "gap_is_direct": false, "least_direct_gap_eV": 2.53, "density_g_per_cm3": 1.91, "volume_Å3_per_atom": 11.26, "magnetic_order": "none", "covalent_groups_of_non_metals_per_formula_unit": {"C6H5NO2": 2, "CNS": 2, "H2O": 1}, "dimensions_of_bonding": 2, "is_polar": false, "nearest_neighbours_Å": {"O–H": 0.97, "C–H": 1.08, "C–N": 1.17, "C–O": 1.24, "C–C": 1.38, "C–S": 1.63, "Cd–N": 2.3}, "neighbours": {"Cd": "4 N (2 at 2.30 and 2 at 2.36 Å) and 2 S at 2.75 Å [CdN₄S₂ octahedron]", "C1": "2 O at 1.24 and 1.31 Å (122° apart) and 1 C at 1.47 Å", "C2 and C4": "1 H at 1.08 Å and 2 C at 1.38 to 1.39 Å (C–C–C 119°)", "C3": "3 C (2 at 1.39 and 1 at 1.47 Å)", "C5 and C6": "1 H at 1.08 Å, 1 N at 1.33 to 1.34 Å and 1 C at 1.39 Å (N–C–C 122 to 123°)", "C7": "1 N at 1.17 Å and 1 S at 1.63 Å (N–C–S 180°)", "O1": "2 H at 0.97 Å (103° apart)", "O2": "1 C at 1.24 Å", "O3": "1 H at 1.00 Å and 1 C at 1.31 Å", "N1": "2 C at 1.33 and 1.34 Å (119° apart) and 1 Cd at 2.36 Å", "N2": "1 C at 1.17 Å and 1 Cd at 2.30 Å (C–N–Cd 157°)", "H1": "1 O at 0.97 Å, facing 1 O at 1.82 Å (O–H···O 170°)", "H2, H4, H5 and H6": "1 C at 1.08 Å", "H3": "1 O at 1.00 Å, facing 1 O at 1.66 Å (O–H···O 179°)", "S": "1 C at 1.63 Å and 1 Cd at 2.75 Å (C–S–Cd 96°)"}, "lowest_mixture_of_other_formulas": [{"formula": "C", "share_of_atoms": 0.346}, {"formula": "(NH4)2SO4", "space_group": "Pna2_1", "share_of_atoms": 0.324, "formation_energy_eV_per_atom": -0.92, "structure_is_from": "the Materials Project"}, {"formula": "NH4CH2O2N", "space_group": "Ibam", "share_of_atoms": 0.248, "formation_energy_eV_per_atom": -0.731, "structure_is_from": "the Materials Project"}, {"formula": "CdS", "space_group": "P6_3mc", "share_of_atoms": 0.053, "formation_energy_eV_per_atom": -0.786, "structure_is_from": "the Materials Project"}, {"formula": "N2", "space_group": "P4_2/mnm", "share_of_atoms": 0.015, "formation_energy_eV_per_atom": -0.047, "structure_is_from": "the Materials Project"}, {"formula": "(NH4)2S5", "space_group": "P2_1/c", "share_of_atoms": 0.014, "formation_energy_eV_per_atom": -0.3, "structure_is_from": "the Materials Project"}], "energy_above_that_mixture_meV_per_atom": 228}, "structure": {"cell": {"a": 24.252, "b": 9.835, "c": 7.176, "beta": 91.37}, "sites": [["Cd", "4c", 0.25, 0.25, 0], ["C", "8f", 0.0497, 0.1304, 0.3923], ["C", "8f", 0.0718, 0.3723, 0.3329], ["C", "8f", 0.0859, 0.2355, 0.3157], ["C", "8f", 0.1071, 0.4697, 0.2646], ["C", "8f", 0.1346, 0.2017, 0.2268], ["C", "8f", 0.1549, 0.4276, 0.1796], ["C", "8f", 0.2175, 0.0767, 0.6116], ["O", "4e", 0, 0.6389, 0.25], ["O", "8f", 0.0078, 0.1601, 0.4788], ["O", "8f", 0.0642, 0.0041, 0.3611], ["N", "8f", 0.1681, 0.2962, 0.1593], ["N", "8f", 0.2396, 0.0226, 0.0619], ["H", "8f", 0.0031, 0.2997, 0.6449], ["H", "8f", 0.0338, 0.4023, 0.3974], ["H", "8f", 0.0372, 0.0573, 0.923], ["H", "8f", 0.0969, 0.4235, 0.7742], ["H", "8f", 0.1469, 0.0966, 0.2103], ["H", "8f", 0.1837, 0.5, 0.1229], ["S", "8f", 0.1866, 0.2141, 0.6813]], "relaxed_in": "r²SCAN+rVV10", "before_relaxation": {"source": "a measured one from the Crystallography Open Database", "space_group": "C2/c", "cell": {"a": 24.174, "b": 9.85, "c": 7.614, "beta": 92.44}, "sites": [["Cd", "4c", 0.25, 0.25, 0], ["C", "8f", 0.0552, 0.1344, 0.3918], ["C", "8f", 0.0743, 0.3749, 0.3131], ["C", "8f", 0.0905, 0.2388, 0.3072], ["C", "8f", 0.1058, 0.4712, 0.2358], ["C", "8f", 0.138, 0.209, 0.2234], ["C", "8f", 0.1527, 0.4321, 0.1541], ["C", "8f", 0.2174, 0.0729, 0.623], ["O", "4e", 0, 0.657, 0.25], ["O", "8f", 0.0145, 0.1707, 0.4721], ["O", "8f", 0.069, 0.0054, 0.3766], ["N", "8f", 0.1691, 0.3038, 0.1465], ["N", "8f", 0.239, 0.0226, 0.0704], ["H", "8f", 0.014, 0.295, 0.672], ["H", "8f", 0.0424, 0.3996, 0.3692], ["H", "8f", 0.0489, 0.053, 0.922], ["H", "8f", 0.0955, 0.4379, 0.7383], ["H", "8f", 0.1494, 0.1189, 0.2194], ["H", "8f", 0.1739, 0.4985, 0.102], ["S", "8f", 0.1851, 0.2062, 0.6992]]}}, "measured": ["Measured at an unlisted temperature: a = 24.174 Å, b = 9.850 Å, c = 7.614 Å and β = 92.44° (Zhou and Wang, Acta Crystallographica C, 2015; COD 2020094). The relaxed volume is 5.5% smaller. In the measured cell, the relaxed fractional coordinates put every atom but H within 0.23 Å of its measured place, and every H within 0.34 Å. A measured place of H is often rough, above all where it was found with X-rays, which hardly see H and put it too near the atom that it is bonded to."], "notes_on_the_results": {"notes": ["DFT reaches this structure both by itself and after a learned potential has taken the relaxation's first steps. No distortion of lower symmetry was looked for, except any that an order of spins or orbitals brings, so the crystal may be unstable against one.", "Its volume ends 6% smaller than in the measured structure from which it began. The calculation leaves out thermal and zero-point expansion.", "The strongest bonds, judged by their lengths, form layers and separate H₂O groups, and the shortest contact between those is O–H at 1.66 Å. That joins two of one kind of part, and not parts of different kinds. Between atoms other than H it is O–O at 2.66 Å.", "No moments survive from a start with parallel spins.", "The band gap is indirect, from the zone-boundary point k = (0.5, 0.5, −0.5) to a point near k = (0.66, 0, −0.47). The least direct gap lies at a point near k = (0.66, 0, −0.47). Here k is in the reciprocal axes of the conventional cell."]}, "run_times": {"relaxation_and_ground_state": ["The learned potential PET-MAD, first guess at the structure, which DFT may not use (76 atoms): 75 s on 4 vCPUs (AMD EPYC).", "r²SCAN+rVV10 single point, 2 runs (76 atoms, 15 k-points, spin-polarised): 18 to 19 s each on 16 vCPUs (AMD EPYC).", "r²SCAN+rVV10 relaxation, 4 runs (76 atoms): from 14 s (12 k-points, 2 steps) to 46 s (15 k-points, 13 steps) on 16 vCPUs (AMD EPYC), summing to 1.9 min.", "r²SCAN+rVV10 single point with band energies, 2 runs (76 atoms, 12 k-points): 26 s (bands at 35 k-points) and 37 s (bands at 60 k-points) on 16 vCPUs (AMD EPYC).", "Together these used 63 vCPU-minutes."]}}